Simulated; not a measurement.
{"formula": "Y6C2Te3Se", "space_group": "C2/m", "property": "optical response and colour of a metal", "method": {"name": "r²SCAN", "program": "dft", "known_error": "In our tests on 21 metals, its reflectance near 633 nm missed the measured one by 4 percentage points in the median, but by 19 to 28 in copper, TiN and AuAl₂, and in an earlier test by 38 in VN."}, "notes": ["The spectrum is that of independent particles, without local fields or spin–orbit coupling. The free electrons' damping isn't calculated, but taken as 0.1 eV. The transitions between bands are smeared by 0.1 eV, and their lifetimes, which would smooth peaks and dips, are left out.", "A reflectance is a flat surface's at normal incidence, and the colour is that of its mirror reflection in daylight. They and ε are means over polarisations. The film is free-standing and has that mean ε, and the sunlight is AM1.5G. The sphere is far smaller than the wavelength, and a value for a range is a mean over photon energy. The dip is the lowest clear local minimum from 390 to 750 nm, and its place is only rough.", "The lowest plasmon is taken as the first energy at which ε₁ rises through zero with an ε₂ under 2, or under 5 if that zero is sharp. The strongest peak of energy loss can lie far higher. Over 8 eV ε₁ often grazes zero, so the plasmon can be many eV wide, and another zero could have counted. Its energy hasn't been tested against measurement."], "values": {"unscreened_plasma_energy_of_free_electrons_eV": 2.54, "least_unscreened_plasma_energy_over_polarisations_eV": 1.72, "polarisation_of_plasmon_and_onset": "in the direction in which the crystal conducts best", "lowest_plasmon_eV": 15.99, "interband_onset_eV": null, "reflectance_percent": {"450 nm": 28, "550 nm": 31, "633 nm": 33, "650 nm": 32}, "permittivity_at_633_nm": {"ε1": 9.8, "ε2": 7.2}, "dip_in_reflectance": {"wavelength_nm": 430, "reflectance_percent": 28}, "interband_ε2": {"0.5 eV": 6.4, "0.75 eV": 10, "1 eV": 6.4, "1.25 eV": 4.6, "1.5 eV": 2.9, "2 eV": 7.4, "3 eV": 5.9, "5 eV": 9.7}, "colour_CIELAB": {"L*": 63, "a*": 1, "b*": 5, "C*": 5}, "sunlight_absorbed_by_an_opaque_piece_percent": 68, "daylight_through_a_10_nm_film_percent": 47, "width_of_hyperbolic_range_eV": 0.11, "absorption_of_a_small_sphere_in_water_um2_per_um3": {"400 to 700 nm": 11, "700 to 1350 nm": 7.4}, "mean_interband_ε2_from_800_to_2500_nm": 6.2}, "structure": {"cell": {"a": 18.029, "b": 3.944, "c": 8.38, "beta": 105.98}, "sites": [["Y", "4i", 0.172, 0, 0.6392], ["Y", "4i", 0.1816, 0, 0.0519], ["Y", "4i", 0.4703, 0, 0.2437], ["C", "4i", 0.3296, 0, 0.164], ["Te", "2a", 0, 0, 0], ["Te", "4i", 0.342, 0, 0.6657], ["Se", "2c", 0, 0, 0.5]], "relaxed_in": "r²SCAN", "starting_structure": "a calculated one from the Alexandria database"}, "ground_state": {"method": "r²SCAN", "program": "dft", "energy_above_hull_meV_per_atom": 0, "magnetic_order": "none"}, "notes_on_the_results": {"notes": ["The free electrons' plasma energy is 2.54 eV (3.3 along b, 2.3 nearly perpendicular to the ab plane and 1.7 at 5° from a). The plasmon is given for light polarised in the direction in which the crystal conducts best. That polarisation's ε₁ first rises through zero at 1.17 eV, but with an ε₂ of 4.5 that is too damped to count as a plasmon. With such a loss a zero counts only if its width is under a fifth of its energy, and this one's width is 0.50 eV. The lowest zero that is sharp, or has little loss, is the plasmon at 15.99 eV.", "Up to 8 eV, the mean ε₂ of the transitions between bands has local peaks of 11 at 0.8 eV, 7.8 at 2.1 eV and 11 at 4.6 eV. For light polarised in the direction in which the crystal conducts best, the ε₂ of the transitions between bands is already over 1 at 0.3 eV, the lowest energy that is looked at, so no onset is given. A clear window, in which it stays under 1 just above the plasmon, is looked for only where the plasmon lies under 5 eV.", "At 633 nm, depending on the polarisation, the reflectance runs from 30 to 38%, a contrast of 8 points.", "Between 0.5 and 5 eV, a small sphere of it in water absorbs with its most prominent peak at 1.05 eV, where its cross-section for each volume is 10 μm² per μm³ and ε is −2.3 + 5.6i for the polarisation that absorbs most. By 5 eV that cross-section has risen further, to 38. The sphere's plasmon needs ε₁ near −3.5 and a small ε₂.", "From 0.57 eV to 0.68 eV the crystal is hyperbolic: ε₁ is negative for one polarisation and positive for another, and in both larger in size than ε₂. The loss matters least at 0.59 eV, where ε is −18 + 15i along b and 8.0 + 6.1i at 34° from a. Its lower end is set by the positive ε₁, and just beyond it ε is 5.4 + 5.6i at 31° from a. Its upper end is set by the negative ε₁, and just beyond it ε is −12 + 12i along b."]}, "run_times": {"this_property": ["r²SCAN single point with independent-particle optics (12 atoms, 240 k-points, 110 empty bands, k·p interpolation between the k-points): 43 min on 16 vCPUs (Intel Xeon)."]}}